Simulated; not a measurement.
{"formula": "YAg(CO3)2", "space_group": "C2/c", "property": "Seebeck coefficient against doping and temperature", "of": {"carriers": "electrons"}, "method": {"name": "Boltzmann equation at a constant relaxation time, on r²SCAN's bands with spin–orbit coupling", "program": "The DFT code and BoltzTraP2 26.3.1", "known_error": "In our only tests with gaps over 1 eV in r²SCAN, on three oxides and TiCoSb, whose gaps reach 2.2 eV, it fell short of all 14 measured coefficients, typically by a third."}, "notes": ["BoltzTraP2 interpolated the bands from 110 k-points that symmetry leaves distinct, and misses further points near the edges by about 1 meV.", "Each mass is that of one parabolic band with as many electrons and the same conductivity or Seebeck coefficient.", "The values without an axis are for grains of all orientations side by side. In so low a symmetry the axes are the conductivity's principal ones, which are found anew at each doping and temperature.", "While one sign of carrier conducts, the coefficient depends on how the relaxation time changes with energy, and not on its length. The second set of values has scattering in proportion to the density of states, which in doped crystals missed measurements by more, nearly always falling short, and sometimes had the wrong sign.", "The highest power factor is sought among the dopings of 10¹⁷ to 10²¹ per cm³ that give the coefficient the carriers' own sign, and leave the Fermi level within 0.5 eV of the gap.", "Doping only moves the Fermi level in the static crystal's bands, which is crude at 10²¹ per cm³. Phonon drag and polarons are left out, and whether the crystal can be so doped or so heated isn't calculated.", "The remaining notes are on the crystal's structure and ground state.", "r²SCAN puts Cu's and Ag's filled d levels too high, so such a compound's gap is typically 0.8 to 1.5 eV too narrow, and can close."], "structure": {"cell": {"a": 9.583, "b": 8.234, "c": 7.195, "beta": 119.97}, "sites": [["Ag", "4e", 0, 0.0704, 0.25], ["Y", "4e", 0, 0.5873, 0.25], ["C", "8f", 0.239, 0.3642, 0.2792], ["O", "8f", 0.0932, 0.3753, 0.1169], ["O", "8f", 0.1537, 0.2151, 0.7327], ["O", "8f", 0.2364, 0.0565, 0.5526]], "relaxed_in": "r²SCAN", "starting_structure": "a calculated one from the Alexandria database"}, "values": {"net_doping_per_cm3": [1e+18, 1e+19, 1e+20, 1e+21], "seebeck_coefficient_microvolt_per_K": {"300 K": [-471, -276, -108, -27], "600 K": [-562, -365, -178, -53], "900 K": [-615, -418, -226, -74]}, "seebeck_coefficient_with_scattering_by_density_of_states_microvolt_per_K": {"300 K": [-420, -229, -75, -12], "600 K": [-511, -315, -134, -23], "900 K": [-562, -365, -176, -33]}, "seebeck_coefficient_by_axis_microvolt_per_K": {"best conducting": {"300 K": [-470, -276, -107, -26], "600 K": [-560, -363, -177, -51], "900 K": [-613, -415, -224, -71]}, "second": {"300 K": [-472, -277, -108, -27], "600 K": [-563, -366, -179, -51], "900 K": [-616, -418, -226, -71]}, "third": {"300 K": [-472, -277, -109, -30], "600 K": [-564, -367, -180, -58], "900 K": [-619, -421, -230, -82]}}, "conductivity_over_relaxation_time_1e18_per_ohm_m_s": {"300 K": [0.033, 0.33, 3.2, 26], "600 K": [0.032, 0.32, 3.1, 26], "900 K": [0.03, 0.3, 3.0, 25]}, "conductivity_over_relaxation_time_by_axis_1e18_per_ohm_m_s": {"best conducting": {"300 K": [0.044, 0.44, 4.2, 33], "600 K": [0.042, 0.42, 4.0, 32], "900 K": [0.039, 0.39, 3.8, 31]}, "second": {"300 K": [0.031, 0.31, 3.0, 25], "600 K": [0.03, 0.3, 2.9, 24], "900 K": [0.028, 0.28, 2.8, 23]}, "third": {"300 K": [0.025, 0.25, 2.5, 21], "600 K": [0.025, 0.25, 2.4, 21], "900 K": [0.024, 0.24, 2.3, 21]}}, "fermi_level_above_the_conduction_band_bottom_eV": {"300 K": [-0.08, -0.01, 0.08, 0.38], "600 K": [-0.21, -0.09, 0.06, 0.38], "900 K": [-0.36, -0.18, 0.02, 0.36]}, "conductivity_mass_in_electron_masses": {"300 K": [0.84, 0.84, 0.87, 1.1], "600 K": [0.88, 0.88, 0.9, 1.1], "900 K": [0.92, 0.93, 0.94, 1.1]}, "seebeck_mass_in_electron_masses": {"300 K": [0.84, 0.84, 0.85, 0.92], "600 K": [0.85, 0.85, 0.86, 0.89], "900 K": [0.86, 0.86, 0.86, 0.85]}, "highest_power_factor_over_relaxation_time_1e10_W_per_m_K2_s": {"300 K": 3.9, "600 K": 10, "900 K": 18}, "doping_at_that_power_factor_per_cm3": {"300 K": 7e+19, "600 K": 2e+20, "900 K": 3e+20}, "seebeck_coefficient_at_that_power_factor_microvolt_per_K": {"300 K": -132, "600 K": -136, "900 K": -144}, "gap_of_these_bands_eV": 3.6}, "ground_state": {"method": "r²SCAN", "program": "dft", "energy_above_hull_meV_per_atom": 9, "magnetic_order": "none"}, "notes_on_the_results": {"notes": ["The bands have a gap of 3.60 eV, against a gap of 3.63 eV without spin–orbit coupling.", "Within 0.3 eV of their bottom, the conduction bands have minima at Γ (one valley)."]}, "run_times": {"this_property": ["r²SCAN+SOC single point with band energies, 3 runs (20 atoms, 36 k-points): from 9 s (bands at 14 k-points) to 29 s (bands at 74 k-points) on 16 vCPUs, summing to 59 s.", "BoltzTraP2, band interpolation and Boltzmann transport (20 atoms, 10 bands, 110 irreducible k-points): 7 s on 4 vCPUs (AMD EPYC).", "BoltzTraP2, band interpolation and search for valleys (20 atoms, 10 bands, 110 irreducible k-points): 3 s on 4 vCPUs (AMD EPYC).", "Together these used 16 vCPU-minutes."]}}